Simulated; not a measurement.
{"formula": "GaAl3O6", "space_group": "P-1", "property": "thermal expansion", "method": {"name": "the quasi-harmonic approximation to first order (Grüneisen's relation), by finite displacements in r²SCAN", "program": "The DFT code for the forces and stresses, with our own scripts for the phonons and their sums", "known_error": "In our test of r²SCAN on 31 insulators without moments, mostly simple and all bonded in three dimensions, the mean coefficient near 300 K was typically 9% from the measured one, and nine in ten were within 20%, while the seven whose axes were compared, all uniaxial, were typically 1 × 10⁻⁶/K off along an axis and 4 at worst, which a crystal that expands more may exceed."}, "notes": ["The phonons are frozen waves at 4 special wavevectors, in supercells of up to 40 atoms, with the crystal pulled and pushed by up to 0.8%.", "The modes and the stiffness are kept as at 0 K, so above 300 K a real crystal's coefficient usually rises further than these do.", "The full quasi-harmonic approximation, which lets the crystal soften as it swells and here, as a simplification, takes each frequency as a straight line in the strain, tends to overshoot in insulators.", "The listed modes are at the volume of 0 K, and their Grüneisen parameters are for pressure from all sides. A single mode's is less sure than a group's, above all at a low frequency.", "Left out are defects, melting and other changes of phase, and any anharmonicity beyond the modes' shift with strain.", "A mean coefficient is over the directions, and at one temperature unless a range is named. The bulk moduli are Reuss's bound. Those at 0 and 300 K are the static lattice's at those temperatures' volumes, so they have only the softening that comes from swelling. The modes are grouped by frequency, and their Grüneisen parameters are weighted by heat capacity. Those, the thermal pressures and any compliances are at the volume of 0 K with zero-point motion, and the mean coefficient is the thermal pressure over three times the modulus there.", "Wavevectors q are in the reciprocal axes of the conventional cell.", "The remaining notes are on the crystal's structure and ground state.", "The gap in r²SCAN is typically 20 to 30% too narrow, by our tests."], "caution": "Some of these results are doubtful; see the notes after them.", "structure": {"cell": {"a": 5.67, "b": 5.864, "c": 6.13, "alpha": 76.17, "beta": 76.28, "gamma": 89.99}, "sites": [["Ga", "2i", 0.2041, 0.2051, 0.181], ["Al", "2i", 0.2035, 0.7043, 0.1822], ["Al", "2i", 0.3173, 0.0799, 0.6822], ["Al", "2i", 0.3179, 0.579, 0.6813], ["O", "2i", 0.1093, 0.3299, 0.6803], ["O", "2i", 0.1165, 0.8329, 0.6678], ["O", "2i", 0.2577, 0.5078, 0.003], ["O", "2i", 0.2586, 0.9907, 0.0034], ["O", "2i", 0.433, 0.6613, 0.3453], ["O", "2i", 0.4389, 0.1643, 0.3518]], "relaxed_in": "r²SCAN", "starting_structure": "an ordered model of a disordered alloy, made by putting other elements into a structure from the Materials Project or the Crystallography Open Database and relaxing it with the learned potential PET-OMat"}, "values": {"mean_linear_expansion_at_300_K_1e-6_per_K": 4.6, "expansion_by_axis_at_300_K_1e-6_per_K": {"a": 5.1, "b": 6.0, "c": 3.2}, "principal_expansions_at_300_K_1e-6_per_K": [2.8, 5.1, 6.0], "mean_linear_expansion_by_temperature_1e-6_per_K": {"100 K": null, "200 K": 3.0, "300 K": 4.6, "400 K": 5.6, "500 K": 6.2, "700 K": 6.8, "1000 K": 7.1, "1300 K": 7.3}, "mean_linear_expansion_from_300_to_1000_K_1e-6_per_K": 6.4, "fully_quasi_harmonic_expansion_at_300_K_1e-6_per_K": 4.7, "mean_gruneisen_parameter_at_300_K": 0.95, "mean_frequency_by_third_of_the_modes_cm-1": {"lowest": 244, "middle": 450, "highest": 713}, "gruneisen_parameter_by_third_of_the_modes": {"lowest": 0.6, "middle": 1.1, "highest": 1.3}, "part_of_mean_expansion_by_third_of_the_modes_1e-6_per_K": {"lowest": 1.4, "middle": 1.9, "highest": 1.3}, "thermal_pressure_at_300_K_MPa_per_K": 2.7, "zero_point_swelling_percent_of_volume": 0.83, "volume_at_300_K_Å3_per_atom": 9.69, "density_at_300_K_g_per_cm3": 4.23, "static_bulk_modulus_GPa": 198, "bulk_modulus_at_0_K_GPa": 193, "bulk_modulus_at_300_K_GPa": 192, "heat_capacity_at_constant_pressure_at_300_K_J_per_K_mol_atoms": 16.6, "specific_heat_at_300_K_J_per_g_K": 0.673, "calculated_wavevectors": [{"at": "q = (0, 0, 1/2)", "percent_of_zone": 25.0, "modes_as_cm-1_and_gruneisen_parameter": [[118, -0.2], [120, 0.7], [143, -0.4], [158, 1.3], [162, 0.5], [183, 0.03], [185, 0.02], [212, 0.52], [233, 0.9], [235, 0.78], [243, 1.18], [244, 0.79], [258, -0.2], [282, 1.14], [287, 1.1], [290, 1.04], [310, 0.71], [316, 0.76], [330, 1.14], [337, 1.71], [339, 0.75], [340, 0.75], [345, 0.87], [380, 0.68], [391, 1.3], [395, 1.4], [404, 1.57], [426, 0.95], [435, 1.36], [462, 0.7], [466, 1.03], [474, 1.21], [490, 1.62], [499, 1.29], [520, 0.98], [522, 1.41], [544, 1.19], [545, 0.99], [559, 0.71], [570, 1.02], [571, 1.97], [575, 1.07], [585, 1.13], [618, 1.18], [655, 1.44], [661, 1.52], [667, 1.45], [681, 1.48], [687, 1.16], [715, 1.57], [720, 1.15], [755, 1.26], [755, 1.23], [762, 1.14], [766, 1.07], [772, 0.97], [778, 1.03], [789, 1.09], [817, 1.08], [883, 1.06]]}, {"at": "q = (0, 1/2, 1/2)", "percent_of_zone": 25.0, "modes_as_cm-1_and_gruneisen_parameter": [[131, 1.1], [146, 0.7], [157, 0.3], [166, 0.8], [176, 1.53], [186, 0.59], [201, 0.67], [214, 0.57], [217, 0.77], [231, 0.78], [267, -0.2], [274, -0.09], [282, 0.43], [286, 0.51], [294, 0.37], [304, 0.23], [323, 1.2], [326, 1.04], [341, 0.79], [345, 1.01], [373, 1.26], [380, 1.24], [390, 1.73], [406, 1.27], [410, 1.1], [421, 1.0], [425, 1.23], [429, 1.2], [433, 1.22], [435, 0.94], [437, 1.61], [441, 1.3], [471, 1.33], [482, 1.11], [482, 1.02], [490, 0.75], [499, 1.46], [503, 1.17], [536, 0.98], [543, 0.73], [578, 1.34], [582, 1.49], [599, 1.37], [613, 1.3], [648, 1.3], [655, 1.58], [664, 1.51], [667, 1.44], [691, 1.52], [716, 1.57], [732, 1.23], [738, 1.22], [766, 1.22], [771, 1.17], [776, 1.04], [780, 1.15], [803, 1.11], [809, 1.01], [842, 0.81], [850, 0.91]]}, {"at": "q = (1/2, 0, 1/2)", "percent_of_zone": 25.0, "modes_as_cm-1_and_gruneisen_parameter": [[96, 0.6], [112, -0.9], [148, -0.5], [174, 0.47], [180, -0.4], [187, 0.02], [205, 0.15], [221, 0.33], [223, 0.4], [226, 1.76], [261, 0.61], [265, 1.17], [272, 0.68], [289, 0.91], [304, 1.13], [320, 1.91], [326, 1.09], [334, 0.89], [344, 0.81], [344, 0.89], [353, 0.73], [357, 0.99], [372, 0.39], [390, 0.66], [396, 1.41], [404, 0.98], [416, 0.96], [427, 1.19], [432, 1.3], [434, 1.61], [448, 1.48], [462, 1.48], [486, 1.33], [501, 1.3], [501, 1.28], [508, 1.32], [513, 1.09], [536, 1.41], [540, 0.92], [558, 1.16], [558, 1.1], [563, 1.55], [574, 0.98], [611, 0.98], [647, 1.43], [656, 1.34], [667, 1.35], [674, 1.24], [683, 1.34], [700, 1.33], [757, 1.06], [759, 1.15], [759, 1.35], [762, 1.09], [768, 1.19], [769, 1.31], [786, 0.94], [824, 1.15], [828, 1.04], [879, 1.08]]}, {"at": "q = (1/2, 1/2, 1/2)", "percent_of_zone": 25.0, "modes_as_cm-1_and_gruneisen_parameter": [[156, 0.2], [170, 0.37], [177, 0.22], [201, 0.01], [214, 0.61], [215, 0.62], [218, 0.8], [222, 1.13], [229, 0.77], [255, 1.2], [273, 0.61], [274, 0.78], [292, 0.73], [299, 0.64], [313, 0.73], [328, 0.84], [328, 1.21], [333, 0.85], [345, 1.0], [350, 1.14], [370, 1.31], [372, 0.44], [381, 0.46], [385, 1.0], [393, 1.24], [402, 1.54], [416, 0.89], [425, 1.43], [432, 1.13], [442, 1.04], [444, 1.46], [446, 1.29], [478, 1.33], [479, 1.14], [486, 1.01], [491, 1.14], [498, 1.31], [499, 1.25], [512, 1.11], [530, 0.95], [573, 1.39], [578, 1.45], [590, 1.34], [603, 1.44], [630, 1.36], [642, 1.35], [679, 1.47], [700, 1.35], [706, 1.37], [710, 1.24], [727, 1.43], [733, 1.38], [765, 1.22], [769, 0.99], [773, 1.15], [785, 1.08], [809, 0.95], [814, 1.05], [832, 0.93], [864, 1.04]]}]}, "ground_state": {"method": "r²SCAN", "program": "dft", "energy_above_hull_meV_per_atom": 12, "magnetic_order": "none"}, "notes_on_the_results": {"notes": ["As a check, a set that samples the zone more coarsely (one special wavevector, in a supercell of 40 atoms) gives a mean coefficient of 4.7 × 10⁻⁶/K and a mean Grüneisen parameter of 0.95. In one direction the two sets' coefficients differ by up to 0.8 × 10⁻⁶/K. Both sets were chosen by the learned potentials PET-OMAD and PET-MAD, which give 4.8 and 5.4 × 10⁻⁶/K for the mean coefficient, on structures that the potentials relaxed and DFT didn't.", "At 100 K these wavevectors give a mean coefficient of 0.8 × 10⁻⁶/K, which may be far off and isn't counted as a result, since they stand poorly for the lowest modes.", "In the coarser set of wavevectors, the Grüneisen parameters of the groups of modes differ by up to 0.07, and their mean frequencies by up to 1%.", "Modes with a negative Grüneisen parameter cancel 2% of what the rest adds to the mean coefficient. In the coarser set that share is 0%.", "In so low a symmetry the expansion's principal directions needn't be the cell's axes. That of the lowest coefficient lies at 87° to a, 88° to b and 23° to c, and that of the highest at 88° to a, 2° to b and 74° to c. At the rate that holds at 300 K, α changes by −0.05°, β changes by −0.04° and γ changes by 0.00° for each 1000 K.", "In DFT the crystal has no imaginary mode at the wavevectors that were calculated for these numbers, near the volume that zero-point motion gives it. It is stable throughout the zone in the learned potentials PET-OMAD, PET-MAD and PET-OMat, on structures that the potentials relaxed and DFT didn't.", "A separate calculation of its harmonic spectrum, by frozen waves, found no imaginary mode at its own wavevectors."]}, "run_times": {"this_property": ["The learned potential PET-OMAD, relaxation, and quasi-harmonic phonons in supercells (20-atom unit cell): 3.4 min on 16 vCPUs (AMD EPYC).", "The learned potential PET-MAD, relaxation, and quasi-harmonic phonons in supercells (20-atom unit cell): 3.5 min on 16 vCPUs (AMD EPYC).", "The learned potential PET-OMat, relaxation, and quasi-harmonic phonons in supercells (20-atom unit cell): 4.0 min on 16 vCPUs (Intel Xeon).", "r²SCAN single point, 1918 runs: from 7 s (20 atoms, 144 k-points) to 26 s (40 atoms, 36 k-points) on 16 vCPUs, summing to 7.4 h.", "Together these used 122 vCPU-hours."]}}